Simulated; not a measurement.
{"formula": "Sr2CuZn", "space_group": "R3m", "property": "electric field gradients and quadrupole couplings", "method": {"name": "r²SCAN+rVV10", "program": "dft", "known_error": "In our tests on 74 crystals, 83 quadrupole couplings of various elements lay typically 10% from the measured ones, and within 25% four times in five, though small ones can be far off."}, "notes": ["The gradients are for atoms at rest. Vzz is the tensor's principal value of largest size. A coupling is the size of eQVzz/h, for the isotope's tabulated quadrupole moment Q (Stone, IAEA, INDC(NDS)-0833, 2021). A site's number counts its element's sites in the structure's order."], "caution": "Some of these results are doubtful; see the notes after them.", "values": {"sites": {"Sr1": {"Vzz_1e21_V_per_m2": -0.72, "asymmetry": 0.0, "isotope": "87Sr", "quadrupole_coupling_size_MHz": 5.29, "highest_NQR_line_MHz": 0.882}, "Sr2": {"Vzz_1e21_V_per_m2": -0.72, "asymmetry": 0.0, "isotope": "87Sr", "quadrupole_coupling_size_MHz": 5.28, "highest_NQR_line_MHz": 0.879}, "Cu": {"Vzz_1e21_V_per_m2": 3.85, "asymmetry": 0.0, "Vzz_axis": "along c", "isotope": "63Cu", "quadrupole_coupling_size_MHz": 20.5, "highest_NQR_line_MHz": 10.2}, "Zn": {"Vzz_1e21_V_per_m2": 5.25, "asymmetry": 0.0, "isotope": "67Zn", "quadrupole_coupling_size_MHz": 15.5, "highest_NQR_line_MHz": 4.65}}}, "structure": {"cell": {"a": 4.342, "c": 23.617}, "sites": [["Sr", "3a", 0, 0, 0], ["Sr", "3a", 0, 0, 0.1751], ["Cu", "3a", 0, 0, 0.4202], ["Zn", "3a", 0, 0, 0.7541]], "relaxed_in": "r²SCAN+rVV10", "starting_structure": "a calculated one from the Alexandria database"}, "ground_state": {"method": "r²SCAN+rVV10", "program": "dft", "energy_above_hull_meV_per_atom": 0, "magnetic_order": "none"}, "notes_on_the_results": {"notes": ["By Löwdin's projections, Cu's d orbitals hold 9.79 electrons, and dxy + dx²−y² − (dxz + dyz)/2 − dz² is 0.00, with z along the axis of Vzz. These counts move charge from anions to cations, so they compare only between sites with like neighbours, and to about 0.03 electron. A positive imbalance makes Vzz more positive, but uneven p orbitals, which aren't counted, often outweigh it.", "At Sr1, Sr2 and Zn, a coarser mesh of k-points may change the gradient by up to a quarter, or by 0.04 × 10²¹ V/m² where it is small.", "The remaining notes are on the crystal's structure and ground state.", "No moments are counted, by the atomic spheres and the net moment, but the run that gives the ground state's energy is spin-polarised, which the real crystal may not be. Its spin density's absolute value adds up to 0.15 μB per atom. Other results here may be for a state without spin."]}, "run_times": {"this_property": ["r²SCAN+rVV10 single point with electric field gradients, 2 runs (4 atoms): 13 s (3,200 k-points) and 28 s (8,788 k-points) on 16 vCPUs (AMD EPYC).", "r²SCAN+rVV10 single point (4 atoms, 2,025 k-points, spin-polarised): 72 s on 16 vCPUs (AMD EPYC).", "Together these used 30 vCPU-minutes."]}}